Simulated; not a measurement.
{"material": "Sr₀.₅Pb₀.₅ZrO₃/BaZr₀.₅Sn₀.₅O₃ on Sr₀.₅Pb₀.₅ZrO₃(001)", "family": "junctions of perovskite oxides", "design": {"substrate": "Sr0.5Pb0.5ZrO3", "face": "001", "first": "Sr0.5Pb0.5ZrO3", "second": "BaZr0.5Sn0.5O3"}, "junction": "Sr₀.₅Pb₀.₅ZrO₃/BaZr₀.₅Sn₀.₅O₃ on Sr₀.₅Pb₀.₅ZrO₃(001)", "structure": "perovskite", "substrate": "Sr₀.₅Pb₀.₅ZrO₃", "face": "(001)", "method": {"program": "dft", "version": "0.2.0 for most permittivities and relaxations of superlattices", "settings": "PAW at 520 eV. Each layer is relaxed in r²SCAN as a strained bulk crystal. Its band edges are those of a dielectric-dependent hybrid, which is PBE0 with its share of exact exchange set once to the inverse of the layer's electronic permittivity in r²SCAN. r²SCAN adds the shifts from a finer k-mesh and from spin–orbit coupling. The potentials at the atoms of an r²SCAN superlattice line up the two layers, whose middles are held while the interfaces relax, and the barriers are the mean of its two interfaces'."}, "check_against_measurements": {"summary": "The barrier for holes was compared with five measured junctions (Schafranek et al., 2011; Treske et al., 2015; Baniecki et al., 2017; Kim et al., 2019; Hoffmann et al., 2026), which are too few for a verdict. Two of the five are photoemission values that their authors think 0.3 and 0.4 eV too small, and two more junctions were left out since laboratories disagree. Its mean error was 0.58 eV in a value, more than the measured values' mean size of 0.34 eV, and 0.43 eV in a change between two junctions, which beats predicting no change (0.73 eV) only through one of the five. Two barriers calculated as 1.1 eV were measured as 0.16 and 0.30 eV, and one calculated as −0.54 eV as 0.15 eV. HSE06, which hadn't been chosen beforehand, did better on the same five, with 0.37 eV in a value and 0.16 eV in a change. The barrier for electrons did worse than predicting no change, with a mean error of 1.2 eV on six junctions, whose values were derived from valence offsets and gaps, or from tunnelling fits that their authors call underestimates (Kim et al., 2017 and 2019; Cho et al., 2021). Alloys and the gaps are unchecked.", "properties": {"barrier for holes": {"bar": "missed, with too few cases, an error in a change of 0.43 eV, against a bar of 0.35 and 0.73 for predicting no change, and an error in a value of 0.58 eV, against a bar of 0.17", "least_change_taken_as_resolved": "0.75 eV"}}, "failed": {"barrier for electrons": "an error in a change of 0.83 eV, against a bar of 0.13 and 0.27 for predicting no change"}}, "warnings": "An alloy is one small ordered cell, the interfaces are undoped, and the atoms don't vibrate. Whether a layer could be grown, or would relax its strain, separate or take another structure, is untested. Each bulk layer keeps a centre of inversion, so a ferroelectric is calculated unpolarised. The superlattice's free planes can polarise. In five junctions with a titanate, barring their moves in the plane changed the r²SCAN line-up by up to 0.05 eV. Relaxed in the DFT code's r²SCAN, eleven alloys' lattice constants lay from 0.1% below to 0.8% above the interpolated ones, so an alloy's strains can be out by that much. Two B cations in equal amounts are in rock-salt order, whose gap may be far from a random alloy's. The layers share an AO plane at one interface and a BO₂ plane at the other, and the barriers are the mean of the two. Those planes leave no charge even where the cations' valences differ, so any electron gas is left out.", "definitions": "The barrier for electrons is the second layer's conduction edge less the first's, and that for holes is the first's valence edge less the second's. Of the four methods, the last is the result, and the only one that the check against measurements speaks of. The substrate only sets the lattice in the plane. Strain is positive under tension, against a lattice that in an alloy is interpolated linearly between calculated ones.", "barriers_from_the_first_layer_into_the_second_eV": {"r²SCAN": {"electrons": 0.751, "holes": 0.775}, "HSE06": {"electrons": 0.753, "holes": 1.103}, "dielectric-dependent hybrid": {"electrons": 0.868, "holes": 1.263}, "that hybrid with spin–orbit coupling": {"electrons": 1.045, "holes": 1.268}}, "calculated_alignment": "straddling (type I)", "layers": [{"material": "Sr₀.₅Pb₀.₅ZrO₃", "is_an_ordered_model_of_an_alloy": true, "strains_along_the_cell_vectors_in_the_plane_percent": [0.0, 0.0], "principal_strains_in_the_plane_percent": [-0.0, -0.0], "strain_along_the_growth_percent": -0.02, "mean_bonds_A": {"Zr–O": 2.104}, "mean_B_O_B_angles_degrees": {"in the plane": 156.7, "across the plane": 156.7}, "electronic_permittivity_r2scan": 5.03, "share_of_exact_exchange": 0.199, "orbitals_of_the_edges_r2scan": {"valence": {"O 2p": 0.769, "Pb 6s": 0.223}, "conduction": {"O 2s": 0.007, "O 2p": 0.017, "Zr 4d": 0.914, "Pb 6p": 0.059}}, "gap_eV": {"r²SCAN": 3.428, "HSE06": 4.171, "dielectric-dependent hybrid": 4.491, "that hybrid with spin–orbit coupling": 4.31}, "structure_before_relaxing_A": {"symbols": ["O", "O", "O", "O", "O", "O", "O", "O", "O", "O", "O", "O", "Zr", "Zr", "Zr", "Zr", "Sr", "Pb", "Sr", "Pb"], "cell": [[5.829, 0.0, 0.0], [0.0, 5.829, 0.0], [0.0, 0.0, 8.243]], "positions": [[1.311525, 1.602975, -0.206086], [4.226025, 1.311525, 0.206086], [1.602975, 4.517475, -0.206086], [4.517475, 4.226025, 0.206086], [0.291434, 0.0, 2.06075], [2.623066, 2.9145, 2.06075], [1.311525, 1.602975, 4.327586], [4.226025, 1.311525, 3.915414], [1.602975, 4.517475, 4.327586], [4.517475, 4.226025, 3.915414], [-0.291434, 0.0, 6.18225], [3.205934, 2.9145, 6.18225], [0.0, 0.0, 0.0], [2.9145, 2.9145, 0.0], [0.0, 0.0, 4.1215], [2.9145, 2.9145, 4.1215], [2.9145, 0.0, 2.06075], [0.0, 2.9145, 2.06075], [2.9145, 0.0, 6.18225], [0.0, 2.9145, 6.18225]]}, "structure_after_relaxing_A": {"symbols": ["O", "O", "O", "O", "O", "O", "O", "O", "O", "O", "O", "O", "Zr", "Zr", "Zr", "Zr", "Sr", "Pb", "Sr", "Pb"], "cell": [[5.829, 0.0, 0.0], [0.0, 5.829, 0.0], [0.0, 0.0, 8.241311]], "positions": [[1.281213, 1.635212, 7.886947], [4.148702, 1.237045, 0.275885], [1.680298, 4.591955, 7.965426], [4.547787, 4.193788, 0.354364], [0.420765, 0.078386, 2.060328], [2.498506, 2.981388, 2.060328], [1.281213, 1.635212, 4.47502], [4.148702, 1.237045, 3.84477], [1.680298, 4.591955, 4.396541], [4.547787, 4.193788, 3.766291], [5.408235, -0.078386, 6.180983], [3.330494, 2.847612, 6.180983], [0.0, -0.0, -0.0], [2.9145, 2.9145, -0.0], [0.0, -0.0, 4.120655], [2.9145, 2.9145, 4.120655], [2.942526, -0.152872, 2.060328], [-0.050668, 2.826402, 2.060328], [2.886474, 0.152872, 6.180983], [0.050668, 3.002598, 6.180983]]}}, {"material": "BaZr₀.₅Sn₀.₅O₃", "is_an_ordered_model_of_an_alloy": true, "strains_along_the_cell_vectors_in_the_plane_percent": [-1.12, -1.12], "principal_strains_in_the_plane_percent": [-1.12, -1.12], "strain_along_the_growth_percent": 0.62, "mean_bonds_A": {"Zr–O": 2.085, "Sn–O": 2.061}, "mean_B_O_B_angles_degrees": {"in the plane": 180.0, "across the plane": 180.0}, "electronic_permittivity_r2scan": 4.27, "share_of_exact_exchange": 0.234, "orbitals_of_the_edges_r2scan": {"valence": {"O 2p": 1.0}, "conduction": {"O 2s": 0.175, "O 2p": 0.115, "Zr 5s": 0.009, "Zr 4d": 0.288, "Sn 5s": 0.407, "Ba 5p": 0.006}}, "gap_eV": {"r²SCAN": 4.954, "HSE06": 6.027, "dielectric-dependent hybrid": 6.622, "that hybrid with spin–orbit coupling": 6.623}, "structure_before_relaxing_A": {"symbols": ["O", "O", "O", "O", "O", "O", "O", "O", "O", "O", "O", "O", "Zr", "Sn", "Sn", "Zr", "Ba", "Ba", "Ba", "Ba"], "cell": [[5.829, 0.0, 0.0], [0.0, 5.829, 0.0], [0.0, 0.0, 8.392504]], "positions": [[1.311525, 1.602975, -0.209832], [4.226025, 1.311525, 0.209832], [1.602975, 4.517475, -0.209832], [4.517475, 4.226025, 0.209832], [0.291422, 0.0, 2.098126], [2.623078, 2.9145, 2.098126], [1.311525, 1.602975, 4.406084], [4.226025, 1.311525, 3.98642], [1.602975, 4.517475, 4.406084], [4.517475, 4.226025, 3.98642], [-0.291422, 0.0, 6.294378], [3.205922, 2.9145, 6.294378], [0.0, 0.0, 0.0], [2.9145, 2.9145, 0.0], [0.0, 0.0, 4.196252], [2.9145, 2.9145, 4.196252], [2.9145, 0.0, 2.098126], [0.0, 2.9145, 2.098126], [2.9145, 0.0, 6.294378], [0.0, 2.9145, 6.294378]]}, "structure_after_relaxing_A": {"symbols": ["O", "O", "O", "O", "O", "O", "O", "O", "O", "O", "O", "O", "Zr", "Sn", "Sn", "Zr", "Ba", "Ba", "Ba", "Ba"], "cell": [[5.829, 0.0, 0.0], [0.0, 5.829, 0.0], [-0.000112, 0.0, 8.387286]], "positions": [[1.466431, 1.46674, 8.386645], [4.362234, 1.466536, 0.000651], [1.466654, 4.362464, 8.386635], [4.362457, 4.36226, 0.000641], [0.000779, 7e-06, 2.106743], [2.913665, 2.914507, 2.0869], [1.447678, 1.447964, 4.194294], [4.380987, 1.44776, 4.193002], [1.447901, 4.38124, 4.194284], [4.38121, 4.381036, 4.192992], [5.828109, -7e-06, 6.280543], [2.915223, 2.914493, 6.300386], [0.0, 0.0, -0.0], [2.9145, 2.9145, -0.0], [-5.6e-05, 0.0, 4.193643], [2.914444, 2.9145, 4.193643], [2.914446, 2e-05, 2.096838], [-2e-06, 2.91452, 2.096805], [2.914442, -2e-05, 6.290448], [-0.00011, 2.91448, 6.290481]]}}], "superlattice": {"thicknesses_A": {"BaZr₀.₅Sn₀.₅O₃": 23.1, "Sr₀.₅Pb₀.₅ZrO₃": 26.8}, "atoms_held": [1, 3, 6, 8, 11, 14, 17, 20, 23, 26, 29, 31, 34, 36, 39, 42, 45, 48, 51, 53, 56, 59, 63, 66, 70, 73, 76, 79, 82, 85, 89, 92, 95, 98, 102, 105, 108, 111, 115, 118], "structure_before_relaxing_A": {"symbols": ["O", "O", "O", "O", "O", "O", "O", "O", "O", "O", "O", "O", "O", "O", "O", "O", "O", "O", "O", "O", "O", "O", "O", "O", "O", "O", "O", "O", "O", "O", "O", "O", "O", "Zr", "Zr", "Zr", "Sn", "Sn", "Sn", "Sn", "Sn", "Zr", "Zr", "Zr", "Ba", "Ba", "Ba", "Ba", "Ba", "Ba", "Ba", "Ba", "Ba", "Ba", "Ba", "O", "O", "O", "O", "O", "O", "O", "O", "O", "O", "O", "O", "O", "O", "O", "O", "O", "O", "O", "O", "O", "O", "O", "O", "O", "O", "O", "O", "O", "O", "O", "O", "O", "O", "O", "O", "O", "O", "O", "Zr", "Zr", "Zr", "Zr", "Zr", "Zr", "Zr", "Zr", "Zr", "Zr", "Zr", "Zr", "Zr", "Sr", "Sr", "Sr", "Pb", "Pb", "Pb", "Sr", "Sr", "Sr", "Sr", "Pb", "Pb", "Pb"], "cell": [[5.829, 0.0, 0.0], [0.0, 5.829, 0.0], [-0.000308, 0.0, 49.849297]], "positions": [[1.466235, 1.46674, 49.848656], [1.466431, 1.46674, 8.386645], [1.466319, 1.46674, 16.773931], [4.362122, 1.466536, 8.387937], [4.36201, 1.466536, 16.775223], [1.466458, 4.362464, 49.848646], [1.466654, 4.362464, 8.386635], [1.466542, 4.362464, 16.773921], [4.362345, 4.36226, 8.387927], [4.362233, 4.36226, 16.775213], [0.000779, 7e-06, 2.106743], [0.000667, 7e-06, 10.494029], [0.000555, 7e-06, 18.881315], [2.913665, 2.914507, 2.0869], [2.913553, 2.914507, 10.474186], [2.913441, 2.914507, 18.861472], [1.447678, 1.447964, 4.194294], [1.447566, 1.447964, 12.58158], [1.447454, 1.447964, 20.968866], [4.380987, 1.44776, 4.193002], [4.380875, 1.44776, 12.580288], [4.380763, 1.44776, 20.967574], [1.447901, 4.38124, 4.194284], [1.447789, 4.38124, 12.58157], [1.447677, 4.38124, 20.968856], [4.38121, 4.381036, 4.192992], [4.381098, 4.381036, 12.580278], [4.380986, 4.381036, 20.967564], [5.828109, 5.828993, 6.280543], [5.827997, 5.828993, 14.667829], [2.915223, 2.914493, 6.300386], [2.915111, 2.914493, 14.687672], [2.914999, 2.914493, 23.074958], [-0.0, 0.0, 0.0], [5.828888, 0.0, 8.387286], [5.828776, 0.0, 16.774572], [2.914388, 2.9145, 8.387286], [2.914276, 2.9145, 16.774572], [5.828944, 0.0, 4.193643], [5.828832, 0.0, 12.580929], [5.82872, 0.0, 20.968215], [2.914444, 2.9145, 4.193643], [2.914332, 2.9145, 12.580929], [2.91422, 2.9145, 20.968215], [2.914446, 2e-05, 2.096838], [2.914334, 2e-05, 10.484124], [2.914222, 2e-05, 18.87141], [-2e-06, 2.91452, 2.096805], [5.828886, 2.91452, 10.484091], [5.828774, 2.91452, 18.871377], [2.914442, 5.82898, 6.290448], [2.91433, 5.82898, 14.677734], [5.82889, 2.91448, 6.290481], [5.828778, 2.91448, 14.677767], [5.828666, 2.91448, 23.065053], [1.280905, 1.635212, 24.771], [1.280905, 1.635212, 33.012311], [1.280905, 1.635212, 41.253622], [4.148394, 1.237045, 25.401249], [4.148394, 1.237045, 33.64256], [4.148394, 1.237045, 41.883871], [4.148702, 1.237045, 0.275885], [1.67999, 4.591955, 24.849479], [1.67999, 4.591955, 33.09079], [1.67999, 4.591955, 41.332101], [4.547479, 4.193788, 25.479728], [4.547479, 4.193788, 33.721039], [4.547479, 4.193788, 41.96235], [4.547787, 4.193788, 0.354364], [0.420457, 0.078386, 27.185692], [0.420457, 0.078386, 35.427003], [0.420457, 0.078386, 43.668314], [2.498198, 2.981388, 27.185692], [2.498198, 2.981388, 35.427003], [2.498198, 2.981388, 43.668314], [1.280905, 1.635212, 29.600384], [1.280905, 1.635212, 37.841695], [1.280905, 1.635212, 46.083006], [4.148394, 1.237045, 28.970134], [4.148394, 1.237045, 37.211445], [4.148394, 1.237045, 45.452756], [1.67999, 4.591955, 29.521905], [1.67999, 4.591955, 37.763216], [1.67999, 4.591955, 46.004527], [4.547479, 4.193788, 28.891655], [4.547479, 4.193788, 37.132966], [4.547479, 4.193788, 45.374277], [5.407927, 5.750614, 23.065036], [5.407927, 5.750614, 31.306347], [5.407927, 5.750614, 39.547658], [5.407927, 5.750614, 47.788969], [3.330186, 2.847612, 31.306347], [3.330186, 2.847612, 39.547658], [3.330186, 2.847612, 47.788969], [5.828692, 0.0, 25.125364], [5.828692, 0.0, 33.366675], [5.828692, 0.0, 41.607986], [2.914192, 2.9145, 25.125364], [2.914192, 2.9145, 33.366675], [2.914192, 2.9145, 41.607986], [2.9145, 2.9145, 0.0], [5.828692, 0.0, 29.246019], [5.828692, 0.0, 37.48733], [5.828692, 0.0, 45.728641], [2.914192, 2.9145, 29.246019], [2.914192, 2.9145, 37.48733], [2.914192, 2.9145, 45.728641], [2.942218, 5.676128, 27.185692], [2.942218, 5.676128, 35.427003], [2.942218, 5.676128, 43.668314], [5.778024, 2.826402, 27.185692], [5.778024, 2.826402, 35.427003], [5.778024, 2.826402, 43.668314], [2.886166, 0.152872, 23.065036], [2.886166, 0.152872, 31.306347], [2.886166, 0.152872, 39.547658], [2.886166, 0.152872, 47.788969], [0.05036, 3.002598, 31.306347], [0.05036, 3.002598, 39.547658], [0.05036, 3.002598, 47.788969]]}, "structure_after_relaxing_A": {"symbols": ["O", "O", "O", "O", "O", "O", "O", "O", "O", "O", "O", "O", "O", "O", "O", "O", "O", "O", "O", "O", "O", "O", "O", "O", "O", "O", "O", "O", "O", "O", "O", "O", "O", "Zr", "Zr", "Zr", "Sn", "Sn", "Sn", "Sn", "Sn", "Zr", "Zr", "Zr", "Ba", "Ba", "Ba", "Ba", "Ba", "Ba", "Ba", "Ba", "Ba", "Ba", "Ba", "O", "O", "O", "O", "O", "O", "O", "O", "O", "O", "O", "O", "O", "O", "O", "O", "O", "O", "O", "O", "O", "O", "O", "O", "O", "O", "O", "O", "O", "O", "O", "O", "O", "O", "O", "O", "O", "O", "O", "Zr", "Zr", "Zr", "Zr", "Zr", "Zr", "Zr", "Zr", "Zr", "Zr", "Zr", "Zr", "Zr", "Sr", "Sr", "Sr", "Pb", "Pb", "Pb", "Sr", "Sr", "Sr", "Sr", "Pb", "Pb", "Pb"], "cell": [[5.829, 0.0, 0.0], [0.0, 5.829, 0.0], [-0.000308, 0.0, 49.849297]], "positions": [[1.305477, 1.625733, 49.688473], [1.466431, 1.46674, 8.386645], [1.45401, 1.477929, 16.748198], [4.362122, 1.466536, 8.387937], [4.35358, 1.46066, 16.801206], [1.679355, 4.597926, 49.682295], [1.466654, 4.362464, 8.386635], [1.473445, 4.373719, 16.738951], [4.362345, 4.36226, 8.387927], [4.370598, 4.354674, 16.796047], [0.100565, 0.012217, 2.112883], [0.000667, 7e-06, 10.494029], [0.078202, -0.012093, 18.881329], [2.814187, 2.926025, 2.103237], [2.913553, 2.914507, 10.474186], [2.838959, 2.923694, 18.850595], [1.484026, 1.41326, 4.25233], [1.447566, 1.447964, 12.58158], [1.50252, 1.39541, 21.070594], [4.411994, 1.474517, 4.167848], [4.380875, 1.44776, 12.580288], [4.423377, 1.492628, 20.846419], [1.4174, 4.346228, 4.250428], [1.447789, 4.38124, 12.58157], [1.431282, 4.369148, 21.078236], [4.356996, 4.40629, 4.166856], [4.381098, 4.381036, 12.580278], [4.334488, 4.431671, 20.896444], [5.802727, 5.82884, 6.285431], [5.827997, 5.828993, 14.667829], [2.937771, 2.915433, 6.312123], [2.915111, 2.914493, 14.687672], [3.094232, 2.829628, 23.036954], [-0.020682, 0.035575, -0.004814], [5.828888, 0.0, 8.387286], [5.836756, 0.00076, 16.772139], [2.914388, 2.9145, 8.387286], [2.90847, 2.916887, 16.770743], [5.836399, -0.002518, 4.20078], [5.828832, 0.0, 12.580929], [5.823689, 0.007643, 20.96769], [2.907661, 2.912432, 4.210767], [2.914332, 2.9145, 12.580929], [2.929103, 2.920775, 20.959569], [2.917386, -0.006225, 2.13028], [2.914334, 2e-05, 10.484124], [2.918151, 0.006536, 18.868572], [-0.000248, 2.902666, 2.142166], [5.828886, 2.91452, 10.484091], [5.825269, 2.920486, 18.854048], [2.916776, 5.826942, 6.301064], [2.91433, 5.82898, 14.677734], [5.828565, 2.912522, 6.302088], [5.828778, 2.91448, 14.677767], [5.842899, 2.947249, 23.008262], [1.280525, 1.624307, 24.973803], [1.280905, 1.635212, 33.012311], [1.299872, 1.608378, 41.261451], [4.129779, 1.185478, 25.289076], [4.148394, 1.237045, 33.64256], [4.135754, 1.22543, 41.866831], [4.165434, 1.251066, 0.114699], [1.706994, 4.591729, 24.835715], [1.67999, 4.591955, 33.09079], [1.649015, 4.561628, 41.29857], [4.599181, 4.135304, 25.323322], [4.547479, 4.193788, 33.721039], [4.535339, 4.200675, 41.932898], [4.604125, 4.155802, 0.151152], [0.365485, -0.192769, 27.18624], [0.420457, 0.078386, 35.427003], [0.397248, -0.121629, 43.6573], [2.569524, 3.062496, 27.188205], [2.498198, 2.981388, 35.427003], [2.552847, 3.018316, 43.660258], [1.294425, 1.604024, 29.551901], [1.280905, 1.635212, 37.841695], [1.323739, 1.598652, 46.025156], [4.116666, 1.201502, 28.979457], [4.148394, 1.237045, 37.211445], [4.142922, 1.214009, 45.491627], [1.641193, 4.55006, 29.560836], [1.67999, 4.591955, 37.763216], [1.695797, 4.59506, 45.985351], [4.55056, 4.17665, 28.957963], [4.547479, 4.193788, 37.132966], [4.585225, 4.163238, 45.437032], [5.58122, 5.838321, 23.031387], [5.403511, 5.711358, 31.307425], [5.407927, 5.750614, 39.547658], [5.478925, 5.661904, 47.77562], [3.333488, 2.839622, 31.310488], [3.330186, 2.847612, 39.547658], [3.297551, 2.884137, 47.776706], [5.856239, 0.013963, 25.112679], [5.828692, 0.0, 33.366675], [5.817565, 0.034716, 41.590896], [2.908729, 2.89454, 25.126835], [2.914192, 2.9145, 33.366675], [2.910041, 2.92118, 41.597314], [2.920807, 2.94574, -0.01448], [5.807192, 0.038632, 29.259722], [5.828692, 0.0, 37.48733], [5.842183, 0.060468, 45.708899], [2.921339, 2.921163, 29.257811], [2.914192, 2.9145, 37.48733], [2.883808, 2.923592, 45.716511], [2.920612, 5.706401, 27.15216], [2.942218, 5.676128, 35.427003], [2.931891, 5.706556, 43.673771], [5.832891, 3.084675, 27.181778], [5.778024, 2.826402, 35.427003], [5.775195, 3.067311, 43.670412], [2.939456, 0.060514, 22.996018], [2.877049, 0.156422, 31.303375], [2.886166, 0.152872, 39.547658], [2.892872, 0.157203, 47.786099], [0.04913, 3.072764, 31.292371], [0.05036, 3.002598, 39.547658], [-0.096603, 3.168202, 47.810674]]}}, "run_times": ["r²SCAN relaxation of a strained layer in the DFT code, 4 runs (20 atoms): 25 to 72 s each on 16 vCPUs (AMD EPYC, Intel Xeon).", "r²SCAN bands and permittivity of a strained layer in the DFT code, 2 runs (20 atoms): 75 to 169 s each on 16 vCPUs (AMD EPYC, Intel Xeon).", "r²SCAN, HSE06, dielectric-dependent hybrid and spin–orbit levels of a strained layer in the DFT code, 2 runs (20 atoms): 134 to 150 s each on 16 vCPUs (AMD EPYC).", "r²SCAN relaxation of the superlattice (120 atoms): 763 s on 16 vCPUs (Intel Xeon)."]}